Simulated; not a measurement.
{"material": "amorphous Ta₀.₈Nb₀.₂O₁.₅₂N₀.₆₅ on monolayer MoS₂", "family": "amorphous insulators on monolayer channels", "design": {"channel": "MoS2", "host": "Ta", "guest": "Nb", "share": 0.2, "nitrogen": 0.3}, "what": "one periodic stack of amorphous Ta₀.₈Nb₀.₂O₁.₅₂N₀.₆₅ and monolayer MoS₂, with two interfaces", "formula": "Mo12Nb7Ta28H8N23O57S24", "method": "A stack is periodic, with one perfect trigonal prismatic sheet of 12 formula units between the two faces of a film of the insulator. The film was melted and quenched alone by the learned potential PET-MAD, with every mass set to 25 u, and four hydrogens on each face, which extra anions balance (two H₂O in an oxide). Restraints kept it within 21 Å, the anions apart, and each hydrogen on an anion near its face. That potential, with D3's dispersion, laid the sheet on the film and set the stack's height. Then r²SCAN+rVV10 relaxed its atoms for up to about eight steps at Γ, and r²SCAN at one other k-point lined up the sheet and the film's middle by the potentials at their atoms. The insulator's edges are medians over 6 cells of the glass alone, which PET-MAD quenched and r²SCAN relaxed. They are from PBE0 with 1/ε∞ of exact exchange, in one snapshot of PET-MAD's zero-point and 300 K vibrations. The sheet is cut from the 2H crystal, as r²SCAN+rVV10 relaxes that. Its edges are the free sheet's in HSE06, each moved as spin–orbit coupling moves r²SCAN's. The code is our DFT code, but for the crystal, the spin–orbit shifts and the glass's ε∞, which are VASP's.", "check_against_measurements": {"summary": "This method failed its check, against 20 barriers for holes by photoemission on MoS₂ and WS₂ of one or more layers. A change of insulator was 1.31 eV off (root mean square), where 0.5 was allowed and predicting no change gives 1.28. The values were 1.0 eV off, and the worst, one each of TiO₂ and ZnO, 2.5 eV. Three changes of channel on silica were 0.95 eV off, against 0.57. Six conduction edges by internal photoemission were from 0.4 eV too low to 1.4 eV too high. These figures are from before hydrogen was tethered to the anions in the melt. The channel's gap, which the barrier for electrons subtracts, is unchecked, as are the density, the permittivity and the bonds.", "properties": {}}, "caveats": ["The barriers rest on the dipoles of the film's faces, which the potential and the assumed amount of hydrogen set, and the standard errors leave that out. The potential feels no long-range field, and nothing keeps a film unpolarised. So a stack's barriers are for the film's middle, between faces whose own can differ by 2 eV. An insulator that is grown on a sheet may meet it quite differently, and its screening of the sheet's gap isn't included.", "A stack has a gap if r²SCAN gives it over 0.3 eV at its one k-point. The others are averaged in, and the mean is unsound if they are the majority.", "By our own rule, a cell is partly crystallised if its cations' strongest Bragg peak is over half a perfect crystal's. Glassy ones have 0.15 to 0.4 of it, and some lie between.", "The hybrid's gaps of these glasses can miss those of real films by about 2 eV either way. Silica's is 9.9 eV against a measured 8.9 (Afanas'ev and Stesmans, 2000).", "The quick quench leaves defects in some films, such as molecules of water, or silicon with under four anions."], "this_stack": {"electron_barrier_ev": 0.35, "hole_barrier_ev": 1.204, "r2scan_gap_at_one_k_point_ev": 2.077}, "mean_of_all_stacks": {"electron_barrier_ev": 0.465, "hole_barrier_ev": 1.091, "percent_with_a_gap": 100.0}, "partly_crystallised": false, "strongest_bragg_peak_of_the_cations": 0.244, "closest_pair_across_without_hydrogen": {"atoms": "S–N", "angstrom": 2.95}, "hydrogens_on_no_anion": 0, "oxygens_with_two_or_more_hydrogens": 0, "quench_ps": 13.8, "structure_from_learned_potential": {"lattice_angstrom": [[11.0, 0.0, 0.0], [-5.5, 9.526, 0.0], [0.0, 0.0, 26.929]], "sites_fractional": [["Mo", 0.1777, 0.6684, 0.0569], ["S", 0.8447, 0.337, 0.999], ["S", 0.8446, 0.3356, 0.1138], ["Mo", 0.3444, 0.0031, 0.0564], ["S", 0.0114, 0.6676, 0.9998], ["S", 0.0122, 0.6701, 0.1149], ["Mo", 0.1781, 0.169, 0.0564], ["S", 0.8452, 0.8356, 0.9991], ["S", 0.8475, 0.8378, 0.1145], ["Mo", 0.3426, 0.5009, 0.0565], ["S", 0.0116, 0.1693, 0.9986], ["S", 0.012, 0.17, 0.1142], ["Mo", 0.511, 0.8369, 0.0565], ["S", 0.1779, 0.5029, 0.9987], ["S", 0.1772, 0.5021, 0.1144], ["Mo", 0.5108, 0.336, 0.0571], ["S", 0.1779, 0.0023, 0.9985], ["S", 0.1786, 0.0033, 0.1141], ["Mo", 0.6787, 0.67, 0.0576], ["S", 0.3448, 0.3359, 0.9988], ["S", 0.3433, 0.3353, 0.1144], ["Mo", 0.8453, 0.0032, 0.0567], ["S", 0.5114, 0.6692, 0.9992], ["S", 0.5088, 0.6685, 0.1137], ["Mo", 0.6775, 0.1696, 0.0564], ["S", 0.3438, 0.8356, 0.9988], ["S", 0.3446, 0.8371, 0.1142], ["Mo", 0.8445, 0.5031, 0.0574], ["S", 0.5111, 0.1701, 0.9988], ["S", 0.511, 0.169, 0.1143], ["Mo", 0.0126, 0.8358, 0.0565], ["S", 0.6778, 0.5049, 0.0009], ["S", 0.6774, 0.5028, 0.1154], ["Mo", 0.0118, 0.3363, 0.0563], ["S", 0.6789, 0.0032, 0.9989], ["S", 0.6781, 0.0039, 0.1141], ["N", 0.3789, 0.3523, 0.7255], ["Ta", 0.4147, 0.7333, 0.4859], ["Ta", 0.8025, 0.393, 0.4964], ["N", 0.2866, 0.882, 0.8474], ["O", 0.4545, 0.4246, 0.8229], ["O", 0.661, 0.1422, 0.6851], ["O", 0.5753, 0.0278, 0.7747], ["N", 0.4182, 0.3357, 0.4455], ["O", 0.5139, 0.2004, 0.8528], ["O", 0.0965, 0.1184, 0.7495], ["Ta", 0.1315, 0.0809, 0.5495], ["O", 0.8109, 0.3874, 0.818], ["Ta", 0.4551, 0.7219, 0.668], ["O", 0.9185, 0.8105, 0.2826], ["N", 0.6489, 0.3055, 0.5475], ["Ta", 0.5991, 0.3851, 0.8274], ["Ta", 0.3263, 0.2318, 0.3865], ["O", 0.5671, 0.0868, 0.2752], ["O", 0.3374, 0.5783, 0.7136], ["Ta", 0.1011, 0.8424, 0.8401], ["Ta", 0.2702, 0.1463, 0.7275], ["Ta", 0.6339, 0.5894, 0.4468], ["N", 0.5895, 0.6926, 0.3222], ["N", 0.4957, 0.6629, 0.4365], ["Ta", 0.7574, 0.0358, 0.3547], ["O", 0.5783, 0.5279, 0.5202], ["O", 0.4532, 0.655, 0.5405], ["Ta", 0.0926, 0.7272, 0.5389], ["N", 0.6897, 0.4337, 0.9004], ["Ta", 0.5638, 0.4869, 0.3189], ["Ta", 0.6734, 0.7253, 0.809], ["Nb", 0.8684, 0.543, 0.7586], ["O", 0.7855, 0.8302, 0.5673], ["O", 0.0465, 0.023, 0.4887], ["O", 0.6262, 0.3528, 0.306], ["O", 0.4389, 0.1173, 0.4922], ["O", 0.2456, 0.7098, 0.5297], ["O", 0.838, 0.2993, 0.2312], ["N", 0.7996, 0.7547, 0.454], ["Ta", 0.5784, 0.1029, 0.526], ["N", 0.374, 0.3707, 0.3365], ["O", 0.7417, 0.5899, 0.5964], ["O", 0.9852, 0.4707, 0.7503], ["Ta", 0.9694, 0.9142, 0.4276], ["O", 0.867, 0.9927, 0.3989], ["Ta", 0.7254, 0.0406, 0.7308], ["O", 0.1853, 0.4285, 0.7977], ["Ta", 0.2936, 0.9299, 0.6236], ["Ta", 0.3799, 0.0367, 0.2958], ["N", 0.2656, 0.0358, 0.6692], ["O", 0.6618, 0.5806, 0.2553], ["N", 0.0184, 0.7951, 0.3828], ["O", 0.8871, 0.1923, 0.7601], ["O", 0.5657, 0.8436, 0.7132], ["O", 0.7853, 0.9671, 0.2956], ["Nb", 0.4655, 0.31, 0.5101], ["Nb", 0.3648, 0.5011, 0.7738], ["O", 0.0206, 0.4891, 0.8697], ["O", 0.9335, 0.5452, 0.5438], ["Ta", 0.9857, 0.3611, 0.8155], ["Nb", 0.8774, 0.5723, 0.6296], ["O", 0.8361, 0.3854, 0.6289], ["Ta", 0.0244, 0.7391, 0.3144], ["N", 0.9907, 0.7354, 0.8939], ["O", 0.392, 0.1125, 0.3598], ["O", 0.4789, 0.6725, 0.8107], ["Nb", 0.5749, 0.4553, 0.7045], ["Ta", 0.7925, 0.9926, 0.606], ["Ta", 0.4704, 0.0191, 0.8311], ["O", 0.7317, 0.1184, 0.5825], ["N", 0.574, 0.9726, 0.8793], ["O", 0.0727, 0.6081, 0.352], ["O", 0.3322, 0.7886, 0.6498], ["O", 0.6026, 0.6156, 0.7441], ["O", 0.6683, 0.8188, 0.2101], ["N", 0.8268, 0.5924, 0.6934], ["O", 0.7099, 0.7634, 0.878], ["N", 0.3004, 0.25, 0.5472], ["Ta", 0.6143, 0.6637, 0.578], ["O", 0.181, 0.9349, 0.5622], ["O", 0.0551, 0.9894, 0.8379], ["O", 0.8977, 0.5576, 0.2826], ["O", 0.6988, 0.4426, 0.4587], ["N", 0.5624, 0.921, 0.3692], ["O", 0.7517, 0.2066, 0.482], ["O", 0.6572, 0.5431, 0.3798], ["Nb", 0.4724, 0.7263, 0.3665], ["N", 0.8161, 0.0113, 0.6723], ["O", 0.5397, 0.9201, 0.4968], ["O", 0.5648, 0.3308, 0.6493], ["N", 0.7779, 0.9162, 0.7841], ["O", 0.9983, 0.0933, 0.5875], ["Ta", 0.6434, 0.2239, 0.6279], ["O", 0.0707, 0.7882, 0.4761], ["O", 0.3406, 0.0883, 0.7753], ["N", 0.7682, 0.5952, 0.8195], ["Ta", 0.7296, 0.2658, 0.2881], ["N", 0.4723, 0.0526, 0.5935], ["N", 0.9604, 0.1996, 0.8495], ["O", 0.2111, 0.8526, 0.2917], ["O", 0.3146, 0.6565, 0.326], ["Nb", 0.7284, 0.7763, 0.2693], ["O", 0.5914, 0.826, 0.6115], ["O", 0.0241, 0.7227, 0.7838], ["O", 0.1411, 0.0966, 0.3978], ["O", 0.0718, 0.7256, 0.6136], ["N", 0.8073, 0.2251, 0.3423], ["O", 0.3373, 0.1327, 0.2565], ["O", 0.2767, 0.7219, 0.4319], ["N", 0.6419, 0.3866, 0.7541], ["O", 0.9761, 0.5056, 0.4515], ["Ta", 0.8763, 0.5454, 0.874], ["Ta", 0.9625, 0.0705, 0.8036], ["Ta", 0.0876, 0.6715, 0.4178], ["O", 0.5211, 0.5869, 0.6407], ["H", 0.83, 0.5618, 0.2603], ["H", 0.2141, 0.6216, 0.3313], ["H", 0.6082, 0.752, 0.1851], ["H", 0.8476, 0.3212, 0.1961], ["H", 0.7733, 0.7485, 0.8985], ["H", 0.6475, 0.3455, 0.9215], ["H", 0.6797, 0.0157, 0.8789], ["H", 0.5309, 0.8922, 0.9036]]}, "structure_after_r2scan": {"lattice_angstrom": [[11.0, 0.0, 0.0], [-5.5, 9.526, 0.0], [0.0, 0.0, 26.929]], "sites_fractional": [["Mo", 0.1932, 0.6809, 0.0598], ["S", 0.8596, 0.3493, 0.0014], ["S", 0.8595, 0.3475, 0.1168], ["Mo", 0.3592, 0.0146, 0.0593], ["S", 0.0266, 0.6805, 0.0023], ["S", 0.027, 0.6819, 0.1181], ["Mo", 0.1927, 0.1809, 0.0592], ["S", 0.8597, 0.8477, 0.0015], ["S", 0.8612, 0.8494, 0.1176], ["Mo", 0.3581, 0.5131, 0.0591], ["S", 0.0262, 0.1811, 0.0011], ["S", 0.0263, 0.1813, 0.1173], ["Mo", 0.5262, 0.849, 0.0592], ["S", 0.1925, 0.5146, 0.0011], ["S", 0.1924, 0.5134, 0.1174], ["Mo", 0.5261, 0.3485, 0.0599], ["S", 0.1924, 0.0139, 0.0011], ["S", 0.1931, 0.0148, 0.1174], ["Mo", 0.6935, 0.6823, 0.0601], ["S", 0.3598, 0.3474, 0.0011], ["S", 0.3585, 0.3472, 0.1175], ["Mo", 0.8596, 0.015, 0.0594], ["S", 0.5264, 0.6813, 0.0015], ["S", 0.5235, 0.68, 0.1163], ["Mo", 0.6923, 0.1811, 0.0591], ["S", 0.3588, 0.8476, 0.0013], ["S", 0.3599, 0.8487, 0.1175], ["Mo", 0.8596, 0.5156, 0.0602], ["S", 0.5259, 0.182, 0.0013], ["S", 0.526, 0.1811, 0.1174], ["Mo", 0.0266, 0.8478, 0.0595], ["S", 0.6933, 0.5171, 0.003], ["S", 0.6926, 0.5151, 0.1184], ["Mo", 0.0266, 0.3478, 0.0591], ["S", 0.6933, 0.015, 0.0012], ["S", 0.6929, 0.0156, 0.1172], ["N", 0.3737, 0.3453, 0.7237], ["Ta", 0.4075, 0.7249, 0.4857], ["Ta", 0.7957, 0.3868, 0.4951], ["N", 0.2855, 0.878, 0.8495], ["O", 0.4495, 0.4182, 0.8215], ["O", 0.6523, 0.1349, 0.6832], ["O", 0.5712, 0.021, 0.7736], ["N", 0.4117, 0.3326, 0.4446], ["O", 0.5118, 0.1967, 0.8525], ["O", 0.0913, 0.1094, 0.7467], ["Ta", 0.1264, 0.0752, 0.5489], ["O", 0.8047, 0.3813, 0.8157], ["Ta", 0.4503, 0.7167, 0.6661], ["O", 0.9135, 0.8044, 0.281], ["N", 0.6458, 0.3012, 0.5468], ["Ta", 0.5954, 0.3803, 0.8264], ["Ta", 0.3201, 0.2308, 0.3853], ["O", 0.5706, 0.103, 0.2751], ["O", 0.3339, 0.5723, 0.7118], ["Ta", 0.0998, 0.8389, 0.8401], ["Ta", 0.2662, 0.139, 0.7268], ["Ta", 0.6298, 0.5869, 0.446], ["N", 0.597, 0.7015, 0.3267], ["N", 0.4921, 0.6594, 0.4359], ["Ta", 0.7517, 0.0367, 0.3553], ["O", 0.5757, 0.5254, 0.5188], ["O", 0.4464, 0.6473, 0.5399], ["Ta", 0.0863, 0.72, 0.5375], ["N", 0.6931, 0.434, 0.8986], ["Ta", 0.5584, 0.4903, 0.3199], ["Ta", 0.6673, 0.7195, 0.8076], ["Nb", 0.8595, 0.5317, 0.7567], ["O", 0.7816, 0.8286, 0.5648], ["O", 0.0447, 0.0194, 0.4871], ["O", 0.6158, 0.3549, 0.3062], ["O", 0.4365, 0.1146, 0.4908], ["O", 0.2374, 0.699, 0.5285], ["O", 0.8448, 0.2951, 0.2351], ["N", 0.7983, 0.752, 0.4526], ["Ta", 0.5739, 0.0955, 0.5244], ["N", 0.3684, 0.3755, 0.3373], ["O", 0.7411, 0.59, 0.5951], ["O", 0.9753, 0.4582, 0.7474], ["Ta", 0.9654, 0.9139, 0.4262], ["O", 0.8598, 0.9919, 0.4001], ["Ta", 0.7179, 0.0351, 0.7287], ["O", 0.1812, 0.4204, 0.7954], ["Ta", 0.2869, 0.924, 0.6223], ["Ta", 0.381, 0.0414, 0.2964], ["N", 0.2616, 0.0335, 0.667], ["O", 0.6485, 0.5856, 0.2558], ["N", 0.0152, 0.7934, 0.381], ["O", 0.8832, 0.1835, 0.7574], ["O", 0.5617, 0.8368, 0.7115], ["O", 0.785, 0.9727, 0.2961], ["Nb", 0.4614, 0.3048, 0.5086], ["Nb", 0.3618, 0.4967, 0.772], ["O", 0.0163, 0.4844, 0.8669], ["O", 0.9267, 0.5394, 0.5423], ["Ta", 0.9823, 0.3566, 0.8136], ["Nb", 0.8728, 0.5658, 0.6286], ["O", 0.8298, 0.3782, 0.6275], ["Ta", 0.0225, 0.7364, 0.3136], ["N", 0.9893, 0.7314, 0.8936], ["O", 0.3923, 0.1158, 0.3609], ["O", 0.4717, 0.6668, 0.809], ["Nb", 0.5688, 0.4497, 0.7031], ["Ta", 0.7888, 0.9894, 0.6041], ["Ta", 0.465, 0.0152, 0.8302], ["O", 0.7248, 0.1126, 0.5805], ["N", 0.5698, 0.9688, 0.8781], ["O", 0.0697, 0.6064, 0.3503], ["O", 0.329, 0.7862, 0.649], ["O", 0.5966, 0.6095, 0.7426], ["O", 0.6657, 0.826, 0.2116], ["N", 0.8218, 0.5877, 0.6922], ["O", 0.7055, 0.7598, 0.8761], ["N", 0.2972, 0.2434, 0.5462], ["Ta", 0.6122, 0.6603, 0.5769], ["O", 0.1728, 0.9274, 0.561], ["O", 0.0471, 0.9812, 0.8355], ["O", 0.8806, 0.5443, 0.2848], ["O", 0.6887, 0.4336, 0.4583], ["N", 0.5541, 0.9233, 0.3679], ["O", 0.7449, 0.2, 0.4805], ["O", 0.6558, 0.5371, 0.3804], ["Nb", 0.4685, 0.7288, 0.3667], ["N", 0.8098, 0.0028, 0.6708], ["O", 0.5327, 0.912, 0.4966], ["O", 0.5579, 0.3251, 0.6476], ["N", 0.7721, 0.9089, 0.7821], ["O", 0.9943, 0.091, 0.5861], ["Ta", 0.6359, 0.2185, 0.626], ["O", 0.0714, 0.7848, 0.4742], ["O", 0.3367, 0.0789, 0.7745], ["N", 0.7616, 0.5908, 0.8165], ["Ta", 0.7346, 0.2813, 0.2902], ["N", 0.4654, 0.0483, 0.5913], ["N", 0.9574, 0.1951, 0.8472], ["O", 0.2091, 0.8558, 0.2923], ["O", 0.3154, 0.657, 0.3231], ["Nb", 0.7286, 0.7826, 0.2702], ["O", 0.5873, 0.8202, 0.6101], ["O", 0.0208, 0.702, 0.7891], ["O", 0.1344, 0.0914, 0.3942], ["O", 0.0674, 0.7194, 0.6125], ["N", 0.799, 0.2267, 0.3452], ["O", 0.3318, 0.1366, 0.2595], ["O", 0.2733, 0.7145, 0.4299], ["N", 0.6363, 0.3789, 0.7526], ["O", 0.97, 0.5034, 0.4498], ["Ta", 0.8758, 0.5456, 0.8697], ["Ta", 0.9565, 0.064, 0.801], ["Ta", 0.0842, 0.6677, 0.4165], ["O", 0.5182, 0.582, 0.6394], ["H", 0.8159, 0.557, 0.2635], ["H", 0.2149, 0.6189, 0.3285], ["H", 0.6002, 0.7554, 0.1885], ["H", 0.8586, 0.3277, 0.2011], ["H", 0.7648, 0.7445, 0.8987], ["H", 0.6469, 0.3487, 0.9212], ["H", 0.6758, 0.013, 0.8793], ["H", 0.5247, 0.89, 0.9031]]}, "definitions": "The barrier for holes is the channel's valence edge less the insulator's, and that for electrons is the insulator's conduction edge less the channel's. By our own rule, the glass's valence edge passes over one filled level for every 20 anions, which in oxides usually puts it 0.2 to 0.7 eV under the highest, and with nitrogen can put it further. Its conduction edge passes over up to as many empty levels that are spread over fewer than ten atoms.", "run_times": ["r²SCAN and HSE06 on the channel in our DFT code, 2 runs (3 to 12 atoms): 8 to 30 s each on 16 vCPUs (AMD EPYC, Intel Xeon).", "melt, quench and vibrations of the glass with PET-MAD, 6 runs (95 atoms): 1,629 to 1,989 s each on 4 vCPUs (AMD EPYC).", "r²SCAN relaxation of the glass in our DFT code, 6 runs (95 atoms): 158 to 408 s each on 16 vCPUs (AMD EPYC, Intel Xeon).", "levels of the glass in our DFT code, once with HSE06 and twice with dielectric-dependent PBE0, 6 runs (95 atoms): 181 to 330 s each on 16 vCPUs (AMD EPYC, Intel Xeon).", "melt and quench of the film with PET-MAD, 16 runs (123 atoms): 749 to 2,502 s each on 4 vCPUs (AMD EPYC, Intel Xeon).", "relaxation of the sheet on the film with PET-MAD and D3, 16 runs (159 atoms): 162 to 1,075 s each on 4 vCPUs (AMD EPYC, Intel Xeon).", "r²SCAN+rVV10 relaxation of the stack in our DFT code, 16 runs (159 atoms): 79 to 148 s each on 16 vCPUs (AMD EPYC, Intel Xeon)."]}